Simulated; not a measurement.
{"formula": "Ba2LaPdO6", "space_group": "Fm-3m", "property": "electric field gradients and quadrupole couplings", "method": {"name": "r²SCAN", "program": "dft", "known_error": "In our tests on 74 crystals, none a known magnet or with a U, 83 quadrupole couplings lay typically 10% from the measured ones, but small ones can be far off, and in four salts with nearly degenerate d orbitals Fe's Mössbauer splittings were mostly 1.6 to 3 times too large."}, "notes": ["The gradients are for atoms at rest. Vzz is the tensor's principal value of largest size. A coupling is the size of eQVzz/h, for the isotope's tabulated quadrupole moment Q (Stone, IAEA, INDC(NDS)-0833, 2021).", "The gradients are those of the magnetic state, whose order, uneven filling of the orbitals or slight distortion can give a site a gradient or an asymmetry that the structure's symmetry forbids. Where it makes a site's atoms differ, the largest is given. An NQR line leaves out the hyperfine field of that order, which would split it.", "The remaining notes are on the crystal's structure and ground state.", "Without a U, r²SCAN can turn an insulating oxide or halide with moments into a metal.", "r²SCAN can give a metal moments that are too large, or that the real one lacks, and can choose the wrong order."], "caution": "The crystal's structure or ground state is in some doubt; see the notes after the results.", "values": {"sites": {"Ba": {"Vzz_1e21_V_per_m2": 0.0}, "La": {"Vzz_1e21_V_per_m2": 0.0}, "Pd": {"Vzz_1e21_V_per_m2": 0.0}, "O": {"Vzz_1e21_V_per_m2": 8.89, "asymmetry": 0.0, "Vzz_axis": "along ⟨100⟩ (towards a neighbouring Pd)", "isotope": "17O", "quadrupole_coupling_size_MHz": 5.5, "highest_NQR_line_MHz": 1.65}}}, "structure": {"cell": {"a": 8.561}, "sites": [["Ba", "8c", 0.25, 0.25, 0.25], ["La", "4a", 0, 0, 0], ["Pd", "4b", 0.5, 0.5, 0.5], ["O", "24e", 0.2702, 0, 0]], "relaxed_in": "r²SCAN", "starting_structure": "a calculated one from the Alexandria database"}, "ground_state": {"method": "r²SCAN", "program": "dft", "energy_above_hull_meV_per_atom": 58, "magnetic_order": "ferromagnetic"}, "notes_on_the_results": {"notes": ["Among the atoms of O, Vzz lies along 3 different directions.", "By Löwdin's projections, O's p orbital along the axis of Vzz holds 1.47 electrons, and the two across it 1.71 each on average. These counts move charge from anions to cations, so they compare only between sites with like neighbours, and to about 0.03 electron. In our tests such counts followed large changes of a gradient, but not always those of about 10%.", "The remaining notes are on the crystal's structure and ground state.", "The Pd ions lie on a symmetry axis and, by a rough count from the net moment, may have their d level partly filled. Uniform strains that split it led to no clearly lower state, but no run started from a Jahn–Teller distortion that alternates from ion to ion. So r²SCAN could have missed a gap that needs such a distortion, or an order of the orbitals or charges."]}, "run_times": {"this_property": ["r²SCAN single point with electric field gradients, 2 runs (10 atoms, spin-polarised): 15 s (11×11×11 k-mesh) and 25 s (14×14×14 k-mesh) on 16 vCPUs (AMD EPYC).", "r²SCAN single point (10 atoms, 8×8×8 k-mesh, spin-polarised): 28 s on 4 vCPUs (AMD EPYC).", "Together these used 13 vCPU-minutes."]}}